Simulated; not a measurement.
{"fragment": "cyclo[C(CC)CCHCHCHCH]", "formula": "C8H4", "face": "Mo(111)", "about": "Part of a network of reactions for the thermal atomic layer deposition of Mo on itself. The slab was cut from the crystal at rev-vdW-DF2's lattice (a = 3.149 Å), and is 9.7 Å thick, with its lowest 50% of atoms held. In rev-vdW-DF2 its surface energy is 8% above that of the lowest face that was tried, (110). In rev-vdW-DF2's tests of this slab with Cl, CO and an adatom, a finer k-mesh than the energies' moved an energy of adsorption by up to 0.03 eV (1.5%), a wider cell (where the site was the same) by 0.010 eV (0.6%), and more held layers by 0.06 eV (3.7%), where the percentages are of those energies' mean size.", "method": "Plane-wave PAW DFT. rev-vdW-DF2 made the structures and vibrations, from starts that learned potentials proposed, and r²SCAN+rVV10, optB88-vdW and RPBE are single points on those structures. optB88-vdW is close kin to rev-vdW-DF2, so their agreement shows little, and RPBE has no dispersion, so it binds large fragments too weakly. A star marks what is adsorbed. Each fragment is alone in its cell on a clean face, where a film that grows is crowded and rough. Energies are electronic, with no zero-point energy unless they say so. The slab is Mo84, with its lowest 42 atoms held, in a cell of 1.20 nm² by 25 Å, with a dipole correction. Its k-mesh is 2×2 shifted for structures and 3×3 shifted for energies, which are extrapolated from a Gaussian smearing of 0.2 eV. Each energy had a search for lower electronic states. rev-vdW-DF2's also tested for a magnet, and the other methods have spin only where it found one. Free molecules and solids were relaxed in rev-vdW-DF2 too, in cells and meshes of their own, and each method has one cutoff for them and the slab. Atoms count as bonded within 1.22 times the sum of their covalent radii plus 0.1 Å, and hollows of different stacking aren't told apart. Wavenumbers are with the slab held still, so by the reduced mass the stretch of a bond to one of its atoms is too low, by up to about half where that atom is much the lighter.", "search": "The learned potential PET-MAD relaxed 112 starts, which were made by docking it at random sites. It then tried 96 changes to the lowest. Another learned potential relaxed 144 more starts. DFT relaxed 2 of the proposed structures.", "known_errors": ["Against 9 binding energies of H, O and small molecules on Ru, Rh and Ir, derived from measurements, the mean absolute error was 0.33 eV (29% of the mean size) in rev-vdW-DF2, 0.49 (43%) in r²SCAN+rVV10, 0.33 (29%) in optB88-vdW and 0.29 (25%) in RPBE. In rev-vdW-DF2, all of them were too strong. RPBE's error is mostly that of NH₃ and two alkanes, which it binds too weakly or not at all. In rev-vdW-DF2, 7 differences between them of over 0.2 eV (0.61 on average) were 25% off, and 100% had the right sign. So rev-vdW-DF2 missed our pass mark (0.2 eV and 25%, with differences under 50% off and 85% right in sign). Trends between faces are barely tested. No measured case had a halogen, a precursor or a large ligand, or was on Mo or a compound.", "A random 75 early fragments were searched again, about three times as hard and from another seed. In rev-vdW-DF2 that found a state over 0.1 eV lower (3% of a mean formation energy) in 6 of them, by at most 0.8 eV. The larger ones among them had had about 50 to 65 starts on PET-MAD, where later ones have 112."], "first_starts_that_became_something_else_on_PET-MAD": {"cyclo[C(CC)CCCHCHCH]* + H*": 5, "cyclo[C(C)C(C)CHCHCHCH]*": 2, "cyclo[C(CC)CCHCHCCH]* + H*": 2, "cyclo[C(CC)CCHCHCHC]* + H*": 2, "others": 2}, "formation_energy_eV": {"reaction": "8 CH4(g) → cyclo[C(CC)CCHCHCHCH]* + 14 H2(g)", "rev-vdW-DF2": 7.02, "r²SCAN+rVV10": 7.97, "optB88-vdW": 7.17, "RPBE": 9.67, "range": "2.65 eV, 33% of their mean size (0.95 eV without RPBE)", "signs": "agree"}, "in_rev-vdW-DF2": {"bonded": "C to 4 Mo (×2); C to 1 Mo (×2); C to 2 Mo (×2)", "bonds_to_the_slab_Å": {"C1–Mo(s)": [2.07, 2.16, 2.18, 2.2], "C2–Mo(s)": [2.36, 2.43, 2.46, 2.54], "C3–Mo(s)": [2.33], "C4–Mo(s)": [2.16, 2.26], "C5–Mo(s)": [2.53, 2.6], "C11–Mo(s)": [2.31]}, "own_bonds_Å": {"C1–C2": 1.44, "C2–C3": 1.48, "C3–C4": 1.47, "C4–C5": 1.44, "C5–C7": 1.43, "C7–C9": 1.39, "C3–C11": 1.43, "C9–C11": 1.42}, "bader_charge_e": -2.29, "bader_charges_e": {"C1": -0.93, "C2": -0.5, "C3": -0.1, "C4": -0.42, "C5": -0.2, "C7": -0.06, "C9": -0.02, "C11": -0.18}, "work_function_eV": {"clean": 4.27, "with_it": 4.08}, "d_band_centre_of_the_bonded_atoms_when_clean_eV": -0.16, "largest_move_of_a_slab_atom_Å": 0.19, "wavenumbers_cm-1": "95 105 208 226 276 294 335 442 472 485 521 537 598 630 668 697 769 784 813 896 938 978 1034 1075 1130 1140 1180 1253 1312 1357 1437 1465 2912 3033 3054 3094", "poses_and_their_eV_above_it_on_the_structures_mesh": [["C to 4 Mo (×2); C to 1 Mo (×2); C to 2 Mo (×2)", 0.0], ["C to 4 Mo; C to 3 Mo (×2); C to 1 Mo (×4); C to 2 Mo", 0.09]], "structure_Å": "C1 0.00 0.00 0.39; C2 1.35 0.24 0.82; C3 1.85 -0.93 1.59; C4 1.10 -2.17 1.38; C5 1.75 -3.39 1.79; H6 1.13 -4.30 1.86; C7 3.00 -3.37 2.49; H8 3.42 -4.29 2.90; C9 3.66 -2.16 2.73; H10 4.60 -2.15 3.28; C11 3.09 -0.93 2.30; H12 3.52 0.02 2.65; Mo(s) 0.99 -0.28 -1.53; Mo(s) -1.73 0.28 -0.71; Mo(s) -0.66 -2.08 0.14; Mo(s) 0.17 2.13 0.07; Mo(s) 2.69 1.72 -0.62; Mo(s) 3.60 -0.68 0.06; Mo(s) 1.85 -2.77 -0.66; Mo(s) 2.66 -5.13 0.09"}, "run_times": ["a search for a fragment's poses with the learned potential PET-MAD (96 atoms): 635 s on 16 vCPUs (Intel Xeon).", "relaxations with a learned potential, and not DFT (96 atoms): 33 s on one shared H100.", "rev-vdW-DF2 relaxation of a slab, 3 runs (84 to 96 atoms): 71 to 515 s each on 16 vCPUs (Intel Xeon).", "rev-vdW-DF2 single point on a slab, with a search for lower electronic states, 4 runs (84 to 96 atoms): 55 to 929 s each on 16 vCPUs (AMD EPYC, Intel Xeon).", "r²SCAN+rVV10 single point on a slab, with a search for lower electronic states, 2 runs (84 to 96 atoms): 183 to 414 s each on 16 vCPUs (AMD EPYC, Intel Xeon).", "optB88-vdW single point on a slab, with a search for lower electronic states, 2 runs (84 to 96 atoms): 81 to 123 s each on 16 vCPUs (AMD EPYC, Intel Xeon).", "RPBE single point on a slab, with a search for lower electronic states, 2 runs (84 to 96 atoms): 81 to 168 s each on 16 vCPUs (AMD EPYC, Intel Xeon).", "rev-vdW-DF2 force constants of an adsorbate by finite differences in the DFT code, 2 runs (96 atoms): 1,161 to 1,357 s each on 16 vCPUs (AMD EPYC, Intel Xeon)."]}